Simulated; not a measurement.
{"formula": "CsTbCdCl6", "space_group": "P312", "property": "refractive index and optical absorption", "method": {"name": "r²SCAN+rVV10 by independent particles, moved to HSE06's gap, without excitons, local fields, phonons or spin–orbit coupling", "program": "our DFT code", "known_error": "We have no test with 4f electrons held in the core, and in our tests on 54 other crystals with direct gaps over 1.2 eV, it missed the refractive index measured below the gap by 3% on average."}, "notes": ["The 4f electrons of Tb are held in the core, so every transition from or to them is missing, and the real crystal can absorb light below these onsets.", "The onsets rest on HSE06's gap, which is too narrow in such halides, and leave out excitons, which lower a real edge and so take back part of that error. In our tests on five, that gap lay from 1.5 eV under the measured edge of absorption to 0.3 above it.", "The remaining notes are on the crystal's structure and ground state.", "Tb is calculated as trivalent, with its 4f electrons held in the core, so their moment and levels are left out. Its PAW file is pslibrary's, regenerated with an added f projector that was set by agreement with VASP.", "The gap in r²SCAN+rVV10 is usually too narrow, but the 4f levels that are left out, above all Pr's and Tb's, can really lie inside a wide gap, and make the real one narrower still."], "values": {"refractive_index_at_long_wavelengths": 1.65, "electronic_permittivity": 2.73, "refractive_index_at_589_nm": 1.68, "refractive_index_at_589_nm_by_polarisation": {"across c": 1.68, "along c": 1.67}, "birefringence_at_long_wavelengths": 0.007, "birefringence_at_589_nm": 0.008, "abbe_number": 40, "onset_of_direct_absorption_at_1_per_μm_eV": 5.83, "onset_above_band_gap_eV": 0.17, "onset_of_direct_absorption_at_10_per_μm_eV": 6.21, "direct_absorption_at_589_nm_per_μm": 0, "efficiency_of_an_ideal_solar_cell_0.5_μm_thick_by_direct_absorption_percent": 0.0}, "structure": {"cell": {"a": 6.869, "c": 7.569}, "sites": [["Cs", "1a", 0, 0, 0], ["Tb", "1d", "1/3", "2/3", 0.5], ["Cd", "1f", "2/3", "1/3", 0.5], ["Cl", "6l", -0.0022, 0.3757, 0.2978]], "relaxed_in": "r²SCAN+rVV10", "starting_structure": "a calculated one from the Alexandria database"}, "ground_state": {"method": "r²SCAN+rVV10", "program": "our DFT code", "energy_above_hull_meV_per_atom": 49, "magnetic_order_without_4f_moments": "none"}, "notes_on_the_results": {"notes": ["Every transition is moved up by 0.83 eV, which makes the least direct gap 5.66 eV, as in HSE06. That is also its band gap.", "The transition across r²SCAN+rVV10's least direct gap, at Γ, is weak: its Kane energy 2|p|²/m is 0.35 eV, as a mean over polarisations (0.52 across c and 0.00 along c). That is summed over the 2 transitions within about 0.03 eV of the lowest. The first transition at that point whose mean Kane energy is 1 eV or more lies 0.33 eV higher.", "Some polarisation reaches 1 per μm at 5.77 eV, and at 6.08 eV all of them do, a spread of 0.31 eV. By axis, it is first reached at 5.77 eV across c and 6.08 eV along c.", "Up to 13 eV, the mean ε₂, smoothed by 0.1 eV, has peaks of 2.1 at 6.5 eV, 3.2 at 7.4 eV, 2.7 at 8.0 eV and 4.2 at 9.2 eV."]}, "run_times": {"this_property": ["Our DFT code, HSE06 single point with band energies (9 atoms, 3×3×3 k-mesh, bands at 5 k-points): 84 s on 16 vCPUs (Intel Xeon).", "Our DFT code, r²SCAN+rVV10 single point with independent-particle optics (9 atoms, 4×4×4 k-mesh, 100 bands, k·p interpolation between the k-points): 2.0 min on 4 vCPUs (Intel Xeon).", "Our DFT code, r²SCAN+rVV10 single point with independent-particle optics (9 atoms, 4×4×4 k-mesh, 1 k-point for the optics, 34 empty bands): 69 s on 4 vCPUs (Intel Xeon).", "Together these used 35 vCPU-minutes."]}}